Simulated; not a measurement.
{"formula": "NaU3O5S3", "space_group": "P-62m", "property": "magnetic ground state among collinear orders", "method": {"name": "r²SCAN", "program": "dft", "known_error": "On compounds of Ce, Yb and the actinides in our tests, it told rightly whether a magnet has a net moment or is an antiferromagnet in 29 of 41, and gave moments to 30 of 43 that have no magnetic order. Its competing phases and elements may have used any of our builds. Put on one zero, their energies agreed within 0.13 meV per atom in nine of ten, but about one magnetic run in fifty ended in another state."}, "notes": ["The moments are spins alone, and a site's is that within a sphere whose radius is about 0.4 of its atom's shortest bond.", "The values with spin–orbit coupling rest on a further run, with no atom moved and the spins started along c. All the others leave it out. A small change in an actinide's spin doesn't show that the coupling matters little.", "A partly filled 5f shell has several states in r²SCAN, and a calculation can end in one that is up to 0.1 eV per atom above the lowest, with another gap and another ranking of the magnetic orders.", "The moments on uranium are the spins alone, without the orbital moment, which opposes the spin and is usually as large or larger. The real moments on uranium, and their order, may be quite different, or they may vanish.", "r²SCAN puts the filled 5f levels of uranium too high and the empty ones too low, so the real gap may be much wider than r²SCAN's, as it was by 1.5 to 2 eV in our tests of three dioxides.", "The ground state's two gaps alone don't show whether spin–orbit coupling has inverted the bands.", "With spin–orbit coupling a gap in r²SCAN is usually too narrow, unless the bands are inverted, so it needn't be nearer the real one than the gap without."], "caution": "Some of these results are doubtful; see the notes after them.", "structure": {"cell": {"a": 7.667, "c": 4.15}, "sites": [["Na", "1a", 0, 0, 0], ["U", "3g", 0.4234, 0, 0.5], ["O", "2d", "1/3", "2/3", 0.5], ["O", "3f", 0.4122, 0, 0], ["S", "3g", 0.7619, 0, 0.5]], "relaxed_in": "r²SCAN", "starting_structure": "a calculated one, made by putting other elements into a structure from the Materials Project or the Crystallography Open Database and relaxing it with the learned potential PET-OMat"}, "values": {"magnetic_order": "antiferromagnetic", "kind_of_order_is_decided_in_this_method": true, "net_moment_μB_per_formula_unit": 0.0, "site_moments_μB": {"U": [0.9, -0.9], "S": [0.03, -0.03]}, "with_spin_orbit": {"sizes_of_spin_moments_μB": {"U": 0.83}}, "without_it_on_the_same_k_points": {"sizes_of_spin_moments_μB": {"U": 0.9}}, "list_of_orders": [{"order": "the ground state's order (spins opposed in 2/3 of the U–U pairs at 3.97 Å, all at 4.15 Å and 2/3 at 5.62 Å)", "energy_meV_per_magnetic_atom": -10.7}, {"order": "spins opposed in 2/3 of the U–U pairs at 3.97 Å, all at 4.15 Å and none at 5.62 Å", "energy_meV_per_magnetic_atom": -10.3}, {"order": "spins opposed in none of the U–U pairs at 3.97 Å, all at 4.15 Å and none at 5.62 Å", "energy_meV_per_magnetic_atom": -6.6}, {"order": "spins opposed in 2/3 of the U–U pairs at 3.97 Å, none at 4.15 Å and 2/3 at 5.62 Å", "energy_meV_per_magnetic_atom": -3.9}, {"order": "parallel spins", "energy_meV_per_magnetic_atom": 0}]}, "ground_state": {"method": "r²SCAN", "program": "dft", "energy_above_hull_meV_per_atom": 11}, "notes_on_the_results": {"notes": ["By their coarse meshes of k-points, the list's energies can be several meV off.", "Spins are opposed in 2/3 of the U–U pairs at 3.97 Å and in all at 4.15 Å. The pairs that O or S bridges at over 140° are U–O–U at 4.15 Å (175°), all opposed; and U–S–U at 5.62 Å (172°), 2/3 opposed.", "This is the lowest state found from eight collinear starts. The list's distances and energies, per U, are from rougher runs with fewer k-points, on the structure relaxed from parallel spins. With the full k-points, and relaxed only where that promised a gain, this state lies 10.7 meV per U below parallel spins. Relaxing this order promised next to no gain, so its structure is the one to which the parallel start relaxed. The list leaves out further states, from −3.4 up."]}}